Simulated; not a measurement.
{"formula": "CaSnSiO5", "space_group": "C2/c", "property": "the electronic and static permittivities, Born charges and optical vibrations at Γ", "method": {"name": "the dielectric response, starting from the crystal as relaxed in HSEsol", "program": "our DFT code", "run_in": "HSEsol", "by_quantity": ["birefringence: HSEsol, of the electrons alone, at long wavelengths; in size", "refractive index: HSEsol, of the electrons alone, at long wavelengths"], "in_general": "Perturbation theory gives the electronic permittivity and, except in most magnets, the Born charges. Where it can't take the ground state's functional, another stands in. Harmonic vibrations give the ions' part. Against measurements, r²SCAN's electronic permittivity was typically 5% off (HSE06's 2%), at worst 31% high or 66% low, and the top frequency 3%. Across 120 crystals, r²SCAN's static permittivity was typically 4% off below 20, and 21% above. Our DFT code gives the electrons' response and force constants. A repeat uses VASP. Our own scripts take slopes where runs give only forces or Berry phases, impose symmetry and sum rules, find the modes, and apply Gonze and Lee's formulas.", "caveats": ["Our DFT code calculated the response to a field and the vibrations at Γ by perturbation theory in HSEsol, for the relaxed crystal. The force constants come from a coarser k-mesh than usual, and are corrected by the change that r²SCAN shows between the two. The field's k-mesh was a little too coarse. So the response is corrected by two thirds of the change that r²SCAN shows from that mesh to a converged one, since HSE06's electronic permittivity changed by about that share in our tests.", "Those differ slightly, which adds to the error of any difference between the runs, and can by itself fail a check."]}, "caution": "Some of these results are doubtful; see the notes after them.", "values": {"electronic_permittivity": 3.12, "static_permittivity": 19.3, "refractive_index": 1.765, "birefringence": 0.045, "lowest_optical_vibration_at_Γ_in_cm⁻¹": -14, "highest_vibration_at_Γ_without_the_longitudinal_shift_in_cm⁻¹": 982, "highest_vibration_at_Γ_with_the_longitudinal_shift_in_cm⁻¹": 1028}, "structure": {"cell": {"a": 6.646, "b": 8.835, "c": 7.131, "beta": 113.52}, "sites": [["Ca", "4e", 0, 0.3368, 0.25], ["Sn", "4a", 0, 0, 0], ["Si", "4e", 0, 0.6814, 0.25], ["O", "4e", 0, 0.0873, 0.25], ["O", "8f", 0.1094, 0.2127, 0.6278], ["O", "8f", 0.1756, 0.4337, 0.9123]], "relaxed_in": "HSEsol", "starting_structure": "a measured one from the Crystallography Open Database"}, "notes_on_the_results": {"notes": ["Our DFT code calculated the response to a field and the vibrations at Γ by perturbation theory in HSEsol, for the relaxed crystal. The force constants come from a coarser k-mesh than usual, and are corrected by the change that r²SCAN shows between the two. The field's k-mesh was a little too coarse. So the response is corrected by two thirds of the change that r²SCAN shows from that mesh to a converged one, since HSE06's electronic permittivity changed by about that share in our tests. Uncorrected, its mean is 3.10.", "Electronic permittivity ε∞, with the ions held: 3.20 along b, and from 3.04 to 3.10 in the plane of a and c, with a mean of 3.12. Well below the gap and above the vibrations, the mean gives a refractive index of 1.765, and the birefringence is 0.045.", "Born charges in e, as means over directions: Ca +2.46 (principal values +2.14, +2.45 and +2.77), Sn +4.14, Si +3.24 (principal values +2.99, +3.18 and +3.55), O1 −1.96 (principal values −2.57, −1.98 and −1.33), O2 −1.96 (principal values −2.68, −1.69 and −1.51), O3 −1.98 (principal values −2.86, −1.67 and −1.42).", "Static permittivity, with the ions free and the cell held: 8.39 along b, and from 9.97 to 39.5 in the plane of a and c, with a mean of 19.3. Of the 16.2 that the ions add to the mean, 10.6 comes from the vibration at 47 cm⁻¹ (kinetic energy 80% Ca and 13% Sn). No mean frequency of the polar vibrations is given, since the lowest vibration came out imaginary.", "Optical vibrations at Γ, without the longitudinal shift, run from 14i to 982 cm⁻¹, and number 45. The lowest one's kinetic energy is 80% Ca and 19% O, and the highest one's 69% O and 31% Si. With the field that a long polar wave brings, the highest frequency in any direction is 1028 cm⁻¹, and that vibration's kinetic energy is 57% O and 41% Si.", "The lowest frequency is too near zero to tell whether the crystal would distort, since for such a vibration a real one under 23 cm⁻¹ can't be told from an imaginary one.", "By site, the lowest vibration's kinetic energy is 80% Ca and 12% O3."], "on_the_method": {"caveats": ["No mean frequency of the polar vibrations is given, since the lowest vibration came out imaginary.", "The lowest frequency is too near zero to tell whether the crystal would distort, since for such a vibration a real one under 23 cm⁻¹ can't be told from an imaginary one."]}}, "run_times": {"this_calculation": ["Our DFT code, HSEsol DFPT Γ-point phonons with their ground state (16 atoms, 3×3×3 k-mesh): 11 min on 16 vCPUs (AMD EPYC).", "Our DFT code, r²SCAN DFPT Γ-point phonons with their ground state, 2 runs (16 atoms): 13 s (3×3×3 k-mesh) and 20 s (48 k-points) on 16 vCPUs (AMD EPYC).", "Our DFT code, HSEsol single point (16 atoms, 16 k-points): 30 s on 16 vCPUs (Intel Xeon).", "Our DFT code, HSEsol DFPT permittivity and Born charges with their ground state (16 atoms, 16 k-points): 4.2 min on 16 vCPUs (Intel Xeon).", "Our DFT code, r²SCAN DFPT permittivity and Born charges with their ground state (16 atoms, 16 k-points): 45 s on 16 vCPUs (Intel Xeon).", "Our DFT code, r²SCAN DFPT permittivity and Born charges with their ground state (16 atoms, 48 k-points, further k-points of its own for the field's response): 15 s on 16 vCPUs (Intel Xeon).", "Together these used 4.7 vCPU-hours."]}}